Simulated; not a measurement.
{"formula": "CrFeCoNi", "space_group": "Pm", "property": "Bader charges", "method": {"name": "r²SCAN, with Bader's analysis of the density", "program": "our DFT code", "known_error": "In our tests on over 100 crystals, our DFT code's and VASP's mean charges of an element differed by 0.01 e in the median, and by about 0.3 e at most, in perchlorates, where our DFT code's match a calculation with all the electrons."}, "notes": ["Sites are numbered by element in the order of the structure's list, and are given only where an element's atoms differ by 0.05 e or more.", "A Bader charge is not an oxidation state: in a salt it's usually smaller, and in an alloy it also counts how the atoms share the space.", "Our own script averages the atoms' charges, and gives any maximum of the density on a bond between two like atoms of a non-metal or metalloid to those atoms.", "Electrons between the atoms, as in an electride, count as an atom's unless the density has a maximum there.", "The remaining notes are on the crystal's structure and ground state.", "r²SCAN puts the magnetic metals Cr, Fe and Co too low in energy beside many of their compounds, so one that has been made can seem unstable, most of all where that element is among its competing phases.", "r²SCAN can give a metal moments that are too large, or that the real one lacks, and can choose the wrong order."], "values": {"mean_charges_e": {"Cr": 0.71, "Fe": 0.05, "Co": -0.29, "Ni": -0.46}, "charges_of_unlike_sites_e": {"Co1": -0.25, "Co2": -0.34, "Ni1": -0.5, "Ni2": -0.43}, "mean_basin_volumes_Å3": {"Cr": 10.3, "Fe": 11.6, "Co": 11.9, "Ni": 12.1}}, "structure": {"cell": {"a": 4.443, "b": 4.093, "c": 5.042, "beta": 89.91}, "sites": [["Cr", "1a", 0, 0, 0], ["Cr", "1b", 0.3129, 0.5, 0.5197], ["Fe", "1a", 0.4843, 0, 0.2682], ["Fe", "1b", 0.8267, 0.5, 0.2625], ["Co", "1a", 0.495, 0, 0.7639], ["Co", "1a", 0.9684, 0, 0.5139], ["Ni", "1b", 0.3308, 0.5, 0.0113], ["Ni", "1b", 0.8129, 0.5, 0.7633]], "relaxed_in": "r²SCAN", "starting_structure": "a calculated one from the Alexandria database"}, "ground_state": {"method": "r²SCAN", "program": "our DFT code", "energy_above_hull_meV_per_atom": 219, "magnetic_order": "ferrimagnetic"}, "run_times": {"this_property": ["Our DFT code, r²SCAN single point with Bader charges (8 atoms, 896 k-points, spin-polarised): 2.1 min on 16 vCPUs (Intel Xeon)."]}}